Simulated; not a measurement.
{"formula": "Mg6AuIn", "space_group": "P4/mmm", "property": "Mössbauer parameters", "of": {"nucleus": "197Au"}, "method": {"name": "r²SCAN", "program": "dft", "known_error": "Those of linear gold(I) were 11 to 38% too small, and those of square-planar gold(III) up to 1.9 mm/s off, most of all where the measured one is near zero."}, "notes": ["Spin–orbit coupling is left out, which can move the gradients at and beside Au and In. In our tests it moved some heavy elements' by next to nothing, and Bi's in Bi₂Se₃ by over half.", "The line was fitted to shifts from −1.47 to +2.45 mm/s, so one outside that range may be further off."], "values": {"sites": {"Au": {"isomer_shift_mm_per_s": null, "quadrupole_splitting_mm_per_s": 0.25, "Vzz_1e21_V_per_m2": 2.32, "asymmetry": 0, "Vzz_axis": "along c"}}}, "structure": {"cell": {"a": 4.396, "c": 8.477}, "sites": [["Mg", "1a", 0, 0, 0], ["Mg", "1b", 0, 0, 0.5], ["Mg", "4i", 0, 0.5, 0.2344], ["Au", "1c", 0.5, 0.5, 0], ["In", "1d", 0.5, 0.5, 0.5]], "relaxed_in": "r²SCAN", "starting_structure": "a calculated one from the Alexandria database"}, "ground_state": {"method": "r²SCAN", "program": "dft", "energy_above_hull_meV_per_atom": 56, "magnetic_order": "none"}, "notes_on_the_results": {"notes": ["The parameters are for atoms at rest. Velocities are for the γ ray of 77.3 keV. The splitting has the sign of eQVzz, for the ground level's tabulated quadrupole moment Q of +547 mb (Stone, IAEA, INDC(NDS)-0833, 2021).", "At Au the isomer shift comes out as +4.76 mm/s.", "At Au, a coarser mesh of k-points changes the quadrupole splitting by 0.06 mm/s.", "By Löwdin's projections in the DFT code, Au's d orbitals hold 9.80 electrons, and dxy + dx²−y² − (dxz + dyz)/2 − dz² is 0.00, with z along the axis of Vzz. These counts move charge from anions to cations, so they compare only between sites with like neighbours, and to about 0.03 electron. A positive imbalance makes Vzz more positive, but uneven p orbitals, which aren't counted, often outweigh it.", "The isomer shift is against a source in Pt, from the density at the nucleus by a straight line that is fitted to the measured shifts of 12 sites. It misses those by nearly a fifth of their range, so the shift isn't given as a value."]}, "run_times": {"this_property": ["r²SCAN single point with electric field gradients (8 atoms, 2,366 k-points): 43 s on 4 vCPUs (Intel Xeon).", "r²SCAN single point with electric field gradients on a coarser k-mesh as a check (8 atoms, 1,152 k-points): 40 s on 4 vCPUs (Intel Xeon).", "r²SCAN single point (8 atoms, 512 k-points): 19 s on 4 vCPUs (Intel Xeon).", "Together these used 6.8 vCPU-minutes."]}}